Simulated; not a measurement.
{"formula": "ZnAl2SiO6", "space_group": "C2/c", "property": "lattice thermal conductivity", "of": {"temperature_K": 600}, "method": {"name": "the phonons' Boltzmann equation with three-phonon, four-phonon and isotope scattering, and wave-like tunnelling between branches, on forces from r²SCAN", "program": "The DFT code, phono3py 4.13 and FourPhonon 1.3, with our own scripts for the force constants", "known_error": "In our test of r²SCAN near 300 K on 7 crystals with such strongly damped phonons, it was typically a factor of 1.4 from the measured value, and mostly too low."}, "notes": ["The crystal is taken as perfectly ordered, and any mixing of its elements on one kind of site, as in a solid solution, would usually lower the conductivity, and greatly if their masses differ widely.", "The conductivity is a mean over directions, for the perfect lattice as it is at 0 K, whether or not that survives to this temperature.", "The force constants were fitted to the forces in 70 randomly displaced supercells, with Born charges found by perturbation theory with r²SCAN.", "The strongest bonds set the cubic forces' share, which says little of a loosely held atom.", "The carriers' medians are weighted by the heat that each mode carries, and that of the free path needn't be the product of the other two. These medians follow whichever modes still carry the heat, so more scattering can raise them.", "The carriers' speed along a direction is only its part that way, and the figures that name no direction are of the mean.", "Branches are counted from the lowest at each wavevector.", "The phonons' mesh has 450 wavevectors, and a listed mode's share of the heat is that of all its equivalent wavevectors together. The modes nearest Γ also stand for the longer waves that the mesh misses, so their shares, and those of the lowest frequencies, depend on the mesh. The four-phonon rates are sampled at random, so the lifetime and share of a mode that is scattered mostly that way can be far off.", "Tunnelling between branches is in the conductivity, and is left out of the shares of the heat and of the medians.", "An element's sites are numbered in the order in which the structure lists them.", "Wavevectors q are in the reciprocal axes of the conventional cell.", "The remaining notes are on the crystal's structure and ground state.", "The gap in r²SCAN is typically 20 to 30% too narrow, by our tests."], "caution": "Some of these results are doubtful; see the notes after them.", "values": {"conductivity_W_per_m_K": 2.7, "conductivity_by_axis_W_per_m_K": {"a": 4.3, "b": 1.9, "c": 2.8}, "principal_conductivities_W_per_m_K": [1.9, 2.0, 4.3], "isotopically_pure_conductivity_W_per_m_K": 2.7, "conductivity_in_100_nm_grains_W_per_m_K": 2.4, "conductivity_by_axis_within_one_100_nm_grain_W_per_m_K": {"a": 3.6, "b": 1.6, "c": 2.4}, "frequency_below_which_heat_is_carried_in_100_nm_grains_cm-1": {"50%": 74, "90%": 446}, "percent_of_heat_by_the_lowest_three_branches_in_100_nm_grains": 50, "lattice_thermal_diffusivity_mm2_per_s": 1.1, "isochoric_heat_capacity_MJ_per_m3_K": 2.48, "heat_carriers": {"median_free_path_nm": 10, "median_speed_km_per_s": 3.1, "median_lifetime_ps": 2.9, "percent_of_heat_capacity_that_carries_half_the_heat": 0.93}, "heat_carriers_along_the_best_direction": {"median_speed_km_per_s": 2.8, "median_lifetime_ps": 2.9, "percent_of_heat_capacity_that_carries_half_the_heat": 0.48}, "heat_carriers_along_the_worst_direction": {"median_speed_km_per_s": 2.0, "median_lifetime_ps": 4.9, "percent_of_heat_capacity_that_carries_half_the_heat": 0.3}, "frequency_below_which_heat_is_carried_cm-1": {"50%": 61, "90%": 400}, "percent_of_heat_by_frequency_cm-1": {"0 to 100": 66, "100 to 200": 13, "200 to 300": 6, "300 to 400": 4, "400 to 500": 2, "500 to 600": 2, "600 to 700": 3, "over 700": 3}, "percent_of_heat_by_branch": {"1": 27, "2": 24, "3": 7, "4": 6, "5": 3, "6": 2, "7 to 60": 31}, "modes_that_carry_the_most_heat": [{"branch": 1, "at": "q = (1/5, 1/5, 0)", "equivalent_wavevectors": 4, "frequency_cm-1": 25, "speed_km_per_s": 3.1, "lifetime_ps": 34, "percent_of_heat": 3.1}, {"branch": 1, "at": "q = (1/5, 0, 0)", "equivalent_wavevectors": 2, "frequency_cm-1": 22, "speed_km_per_s": 3.4, "lifetime_ps": 38, "percent_of_heat": 2.6}, {"branch": 1, "at": "q = (1/5, 1/5, −1/9)", "equivalent_wavevectors": 4, "frequency_cm-1": 30, "speed_km_per_s": 3.4, "lifetime_ps": 22, "percent_of_heat": 2.4}, {"branch": 2, "at": "q = (0, 0, 1/9)", "equivalent_wavevectors": 2, "frequency_cm-1": 27, "speed_km_per_s": 4.6, "lifetime_ps": 18, "percent_of_heat": 2.4}, {"branch": 2, "at": "q = (0, 1/5, 0)", "equivalent_wavevectors": 2, "frequency_cm-1": 26, "speed_km_per_s": 4.3, "lifetime_ps": 23, "percent_of_heat": 2.1}, {"branch": 2, "at": "q = (0, 1/5, 1/9)", "equivalent_wavevectors": 4, "frequency_cm-1": 39, "speed_km_per_s": 4.8, "lifetime_ps": 7.7, "percent_of_heat": 1.7}, {"branch": 2, "at": "q = (1/5, 0, 0)", "equivalent_wavevectors": 2, "frequency_cm-1": 28, "speed_km_per_s": 4.0, "lifetime_ps": 19, "percent_of_heat": 1.7}, {"branch": 2, "at": "q = (1/5, 0, −1/9)", "equivalent_wavevectors": 2, "frequency_cm-1": 26, "speed_km_per_s": 3.6, "lifetime_ps": 21, "percent_of_heat": 1.7}], "heat_capacity_weighted_anharmonic_linewidth_percent_of_frequency": 4.5, "cubic_forces_at_classical_thermal_displacements_percent_of_harmonic": 20, "four_phonon_percent_of_heat_carrying_phonons_scattering": 35, "tunnelling_percent_of_conductivity": 26}, "structure": {"cell": {"a": 10.868, "b": 11.058, "c": 5.59, "beta": 120.1}, "sites": [["Zn", "4e", 0, 0.1268, 0.25], ["Al", "8f", 0.2206, 0.0802, 0.1614], ["Si", "4e", 0, 0.7224, 0.25], ["O", "8f", 0.0774, 0.189, 0.0237], ["O", "8f", 0.1176, 0.3537, 0.7257], ["O", "8f", 0.1794, 0.0314, 0.4126]], "relaxed_in": "r²SCAN", "starting_structure": "a calculated one from the Alexandria database"}, "ground_state": {"method": "r²SCAN", "program": "dft", "energy_above_hull_meV_per_atom": 102, "magnetic_order": "none"}, "notes_on_the_results": {"notes": ["The direction of the lowest principal value lies along b.", "The conductivity would be 54% higher without four-phonon scattering, and 1% lower in the relaxation-time approximation.", "Our own correction for the longest sound waves, which phono3py's mesh samples poorly, gives 10% of the conductivity.", "The grains' walls are taken to scatter every phonon. The conductivity in grains includes 0.72 W/(m K) of tunnelling, which was calculated again with the walls' scattering added to the modes' widths. The values by axis within one grain include tunnelling.", "Tunnelling isn't calculated again for the mean values without four-phonon scattering and with one isotope of each element, but is held at 0.71 W/(m K).", "By the fitted force constants, the lowest optical mode at Γ is 39 cm⁻¹, with 59% of its kinetic energy on O (39% on O2 and 11% on O1), 25% on Zn and 10% on Al; and the lowest mode of the waves that double the cell, at q = (1, 0, 1/2), is 45 cm⁻¹, with 47% of its kinetic energy on O (28% on O2 and 12% on O3), 34% on Zn and 13% on Al. Under 40 cm⁻¹ the fit can be off by tens of cm⁻¹, and can hide a weak instability. A mode can be low because its atoms are heavy, so these shares needn't show which atom is held most loosely.", "At 600 K its phonons are strongly damped. Heat then also shifts their frequencies, which is left out, and can change the value by a third or more.", "A separate calculation of its harmonic spectrum, by frozen waves, found no imaginary mode at its own wavevectors."]}, "run_times": {"this_property": ["Drawing of randomly displaced supercells: 2 s on 4 vCPUs (AMD EPYC).", "r²SCAN single point, 72 runs: from 4 s (60 atoms, 6 k-points) to 20 s (100 atoms, 4 k-points) on 16 vCPUs, summing to 9.6 min.", "r²SCAN single point, 2 runs (60 atoms, 4 k-points): 8 to 10 s each on 4 vCPUs (AMD EPYC).", "r²SCAN DFPT permittivity and Born charges with their ground state (20 atoms, 36 k-points, further k-points of its own for the field's response): 13 s on 16 vCPUs (AMD EPYC).", "phono3py and FourPhonon, phonon Boltzmann transport with three-phonon scattering and randomly sampled four-phonon processes, after a fit of force constants to given forces (20 atoms, 450 three-phonon q-points): 10 min on 16 vCPUs (Intel Xeon).", "Together these used 5.3 vCPU-hours."]}}